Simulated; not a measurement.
{"formula": "CdIn4P4S", "space_group": "R3m", "property": "band gap under pressure", "method": {"name": "r²SCAN+rVV10, from cells of slightly less and more volume with the shape and atoms relaxed, at 0 K", "program": "dft", "known_error": "In our tests of r²SCAN on nine mostly stiff crystals without moments, the gap's dE/d ln V was on average 1.0 eV from the measured one and its dE/dP 7 meV per GPa, though a soft crystal's error per GPa can be many times that."}, "caution": "The crystal's structure or ground state is in some doubt; see the notes after the results.", "values": {"gap_slope_with_pressure_meV_per_GPa": 65.6, "gap_slope_with_log_volume_eV": -4.51, "least_direct_gap_slope_with_log_volume_eV": -4.51, "hydrostatic_bulk_modulus_GPa": 68.8}, "structure": {"cell": {"a": 4.156, "c": 51.002}, "sites": [["Cd", "3a", 0, 0, 0], ["In", "3a", 0, 0, 0.1988], ["In", "3a", 0, 0, 0.3988], ["In", "3a", 0, 0, 0.5985], ["In", "3a", 0, 0, 0.7988], ["P", "3a", 0, 0, 0.0491], ["P", "3a", 0, 0, 0.2492], ["P", "3a", 0, 0, 0.4491], ["P", "3a", 0, 0, 0.8491], ["S", "3a", 0, 0, 0.6475]], "relaxed_in": "r²SCAN+rVV10", "starting_structure": "a calculated one, made by putting other elements into a structure from the Materials Project or the Crystallography Open Database and relaxing it with the learned potential PET-OMat"}, "ground_state": {"method": "r²SCAN+rVV10", "program": "dft", "energy_above_hull_meV_per_atom": 9, "band_gap_eV": 0.93, "magnetic_order": "none"}, "notes_on_the_results": {"notes": ["With 2% less and more volume (steps of 0.02 in ln V), and the shape and atoms relaxed, the pressure changes by +1.44 and −1.31 GPa, which is a bulk modulus of 68.8 GPa. Each 1% of volume changes a by 0.34% and c by 0.33%.", "The r²SCAN+rVV10 gap changes by +89 meV when squeezed and by −92 meV when stretched, so dE/d ln V is −4.51 eV and dE/dP is 65.6 meV per GPa.", "The gap stays direct, so the least direct gap has nearly the same slope.", "The remaining notes are on the crystal's structure and ground state.", "At its size, the gap in r²SCAN+rVV10 is typically 20 to 40% too narrow, by our tests, and can be under half the real one."]}, "run_times": {"this_property": ["r²SCAN+rVV10 relaxation in a fixed cell, 5 runs (10 atoms, 196 k-points): from 12 s (2 steps) to 50 s (4 steps) on 16 vCPUs, summing to 3.1 min.", "r²SCAN+rVV10 single point with band energies, 3 runs (10 atoms, bands at 19 k-points): from 27 s (49 k-points) to 38 s (121 k-points) on 4 vCPUs (AMD EPYC), summing to 98 s.", "Together these used 56 vCPU-minutes."]}}